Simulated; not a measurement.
{"property": "migration barrier of a dopant or an impurity", "host": "Pt", "host_structure": "fcc", "guest": "Cu", "defect": "Cu on a site of Pt, paired with a vacancy of Pt", "definition": "The highest point of the lowest path that was found on which the guest can travel without end in at least one direction, counted from the defect's lowest form (a form is a relaxed local minimum). As for diffusion in equilibrium, the path needn't pass through that form, though a guest that starts there has to get out of it first. Only paths on which the vacancy stays within 4.0 Å of the guest's site count, so the path has any way that the vacancy needs round the guest as well as their exchange. It leaves out the energy to form the vacancy.", "method": "Plane-wave PAW DFT in our DFT code, on the host's r²SCAN lattice, with the supercell fixed and all atoms free. Forms were relaxed from many starts and joined by climbing-image elastic bands, in r²SCAN at 420 eV, in 108 sites with 2×2×2 k-points. In all it took 7 relaxations and 9 bands in r²SCAN. r²SCAN's barrier is from single points on the deciding structures, at 520 eV with 4×4×4 k-points. It has no spin polarisation. There is no zero-point, thermal, spin–orbit or added dispersion term.", "known_errors": "r²SCAN missed 10 measured activation energies of solutes in Cu and Al by 0.23 eV on average (at worst 0.56 too low). No other host was checked. The search can miss a lower form or path. A second one, with other random starts and twice the effort, moved 3 of 97 barriers by over 0.1 eV. VASP, on the same structures, came within 0.02 eV of 18 r²SCAN barriers of closed-shell defects in hosts with a gap, on average, and 0.11 at worst.", "migration_barrier_eV": {"r2SCAN": 1.24}, "r2SCAN_barrier_is_for_travel": "in all three dimensions", "highest_hop_in_which_the_guest_moves": {"top_over_the_lowest_form_eV": {"r2SCAN": 0.75}, "top_over_its_own_lower_end_in_r2SCAN_as_relaxed_eV": 0.68}, "diffusion_by_thermal_vacancies": {"about": "The activation energy is the formation energy, less the binding (positive if they attract), plus the migration barrier, all in r²SCAN.", "r2SCAN_vacancy_formation_eV": 0.58, "r2SCAN_binding_of_the_lowest_pair_eV": -0.03, "r2SCAN_activation_energy_eV": 1.86}, "directions": {"about": "These are r²SCAN's as relaxed, and those by extent count from form A. Directions and planes are in the conventional cell, and stand for their equivalents, which together may span more dimensions than one path does. All but the lowest had a lighter search, and so are upper bounds.", "r2SCAN_barriers_by_extent_of_travel_eV": {"in all three dimensions": 1.36}}, "path": {"about": "Structures and energies here are r²SCAN's as relaxed, before the final single points, and energies count from form A. A letter stands for all of a form's copies by symmetry, and a hop may be taken either way. Up to five of the lowest forms are listed, with those on the path. Other atoms than those named may lie well off their sites.", "forms": {"A": {"r2SCAN_energy_eV": 0.0, "is": "Cu on a site of Pt, with a site of Pt empty 3.9 Å from its own. Nearest to the guest are 12 Pt at 2.72 to 2.76 Å."}, "B": {"r2SCAN_energy_eV": 0.09, "is": "Cu on a site of Pt, with a site of Pt empty 2.8 Å from its own. Nearest to the guest are 11 Pt at 2.68 to 2.79 Å."}}, "hops": [{"hop": 1, "between": ["B", "B"], "largest_moves": "Pt by 2.6 Å", "r2SCAN_energies_along_it_eV": [0.09, 0.35, 1.12, 1.36, 1.12, 0.35, 0.09], "is_the_highest": true}, {"hop": 2, "between": ["B", "B"], "largest_moves": "Cu by 2.7 Å", "r2SCAN_energies_along_it_eV": [0.09, 0.29, 0.63, 0.77, 0.63, 0.29, 0.09]}], "a_sequence_of_hops_that_repeats": [1, 2], "at_the_highest_saddle": "Nearest to the guest are 11 Pt at 2.46 to 2.89 Å.", "r2SCAN_top_of_the_lowest_path_found_that_passes_through_A_as_relaxed_eV": 1.47}, "r2SCAN_as_relaxed_by_sites_in_the_supercell_eV": {"108": 1.36}, "structures": {"about": "The cells are the host's r²SCAN ones. The atoms are those within 4.5 Å of the guest, in Å from it, as r²SCAN relaxed them. The saddle needn't lie beside the lowest form.", "space_group": "Fm-3m (225)", "conventional_cell_ang": [[3.94, 0.0, 0.0], [0.0, 3.94, 0.0], [0.0, 0.0, 3.94]], "supercell_ang": [[0.0, 0.0, 11.82], [11.82, 0.0, 0.0], [0.0, 11.82, 0.0]], "lowest_form": ["Cu 0.00 0.00 0.00", "Pt -0.01 1.93 -1.93", "Pt -0.01 1.93 1.93", "Pt -0.01 -1.93 1.93", "Pt -0.01 -1.93 -1.93", "Pt -1.98 1.90 0.00", "Pt -1.98 -1.90 0.00", "Pt -1.98 0.00 1.90", "Pt -1.98 0.00 -1.90", "Pt 1.95 0.00 -1.94", "Pt 1.95 1.94 0.00", "Pt 1.96 0.00 1.94", "Pt 1.96 -1.94 0.00", "Pt 0.01 0.00 3.94", "Pt 0.01 -3.94 0.00", "Pt 0.01 3.94 0.00", "Pt 0.01 0.00 -3.94", "Pt 3.96 0.00 0.00"], "highest_saddle": ["Cu 0.00 0.00 0.00", "Pt 2.08 0.93 -0.92", "Pt -1.77 -1.92 -0.06", "Pt -1.77 0.06 1.92", "Pt 0.23 -1.87 1.87", "Pt -1.77 0.06 -2.01", "Pt -1.77 2.01 -0.06", "Pt 0.23 -1.82 -1.99", "Pt 0.23 1.99 1.82", "Pt 2.16 -1.78 -0.13", "Pt 2.16 0.13 1.78", "Pt 0.10 2.04 -2.04", "Pt -3.72 0.04 -0.04", "Pt 0.22 -3.86 -0.07", "Pt 0.22 0.07 3.86", "Pt 0.23 0.07 -3.94", "Pt 0.23 3.94 -0.07", "Pt 4.29 0.03 -0.03"]}, "warnings_in_any_run_including_those_set_aside": {"cutoff_below_recommended": "The cutoff of 420 eV is below the recommended 500 eV."}, "run_times": ["a stretch of the search, which is many r²SCAN relaxations and elastic bands, in our DFT code, 2 runs (107 atoms): 1,750 to 6,642 s each on 16 vCPUs (AMD EPYC).", "r²SCAN single point, at the higher cutoff and on the finer mesh, in our DFT code, 5 runs (107 atoms): 592 to 739 s each on 16 vCPUs (AMD EPYC).", "r²SCAN relaxation and single point of a cell without the pair, in our DFT code, 3 runs (107 to 108 atoms): 673 to 891 s each on 16 vCPUs (AMD EPYC)."]}